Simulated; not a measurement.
{"formula": "Sc5Ge4", "space_group": "C2/m", "property": "electric field gradients and quadrupole couplings", "method": {"name": "r²SCAN", "program": "dft", "known_error": "In our tests on 74 crystals, none a known magnet or with a U, 83 quadrupole couplings lay typically 10% from the measured ones, but small ones can be far off, and in four salts with nearly degenerate d orbitals Fe's Mössbauer splittings were mostly 1.6 to 3 times too large."}, "notes": ["The gradients are for atoms at rest. Vzz is the tensor's principal value of largest size. A coupling is the size of eQVzz/h, for the isotope's tabulated quadrupole moment Q (Stone, IAEA, INDC(NDS)-0833, 2021). A site's number counts its element's sites in the structure's order.", "The gradients are those of the magnetic state, whose order, uneven filling of the orbitals or slight distortion can give a site a gradient or an asymmetry that the structure's symmetry forbids. Where it makes a site's atoms differ, the largest is given. An NQR line leaves out the hyperfine field of that order, which would split it."], "caution": "Some of these results are doubtful; see the notes after them.", "structure": {"cell": {"a": 10.14, "b": 4.078, "c": 9.277, "beta": 112.58}, "sites": [["Sc", "2a", 0, 0, 0], ["Sc", "4i", 0.0944, 0, 0.3899], ["Sc", "4i", 0.2449, 0, 0.8319], ["Ge", "4i", 0.3652, 0, 0.3903], ["Ge", "4i", 0.4537, 0, 0.1618]], "relaxed_in": "r²SCAN", "starting_structure": "a calculated one from the Alexandria database"}, "values": {"sites": {"Sc1": {"Vzz_1e21_V_per_m2": 3.85, "asymmetry": 0.42, "Vzz_axis": "at 89° to its shortest bond (to Ge)", "isotope": "45Sc", "quadrupole_coupling_size_MHz": 20.5, "highest_NQR_line_MHz": 4.31}, "Sc2": {"Vzz_1e21_V_per_m2": -1.26, "asymmetry": 0.76, "Vzz_axis": "at 88° to its shortest bond (to Ge)", "isotope": "45Sc", "quadrupole_coupling_size_MHz": 6.71, "highest_NQR_line_MHz": 1.35}, "Sc3": {"Vzz_1e21_V_per_m2": -1.09, "asymmetry": 0.21, "Vzz_axis": "at 63° to its shortest bond (to Ge)", "isotope": "45Sc", "quadrupole_coupling_size_MHz": 5.8, "highest_NQR_line_MHz": 1.24}, "Ge1": {"Vzz_1e21_V_per_m2": -8.53, "asymmetry": 0.34, "isotope": "73Ge", "quadrupole_coupling_size_MHz": 40.4, "highest_NQR_line_MHz": 6.67}, "Ge2": {"Vzz_1e21_V_per_m2": 9.41, "asymmetry": 0.91, "isotope": "73Ge", "quadrupole_coupling_size_MHz": 44.6, "highest_NQR_line_MHz": 6.9}}}, "ground_state": {"method": "r²SCAN", "program": "dft", "energy_above_hull_meV_per_atom": 89, "magnetic_order": "ferromagnetic"}, "notes_on_the_results": {"notes": ["At Ge1 and Ge2, a coarser mesh of k-points may change the gradient by up to a quarter, or by 0.04 × 10²¹ V/m² where it is small.", "Where the asymmetry is near 1, Vzz's sign and axis say little.", "The remaining notes are on the crystal's structure and ground state.", "The crystal lies 89 meV per atom above another structure of this formula, one from the Materials Project in space group Pnma.", "DFT often gives a metal weak moments that the real one lacks, so this one's may not be real."]}, "run_times": {"this_property": ["r²SCAN single point with electric field gradients, 2 runs (9 atoms, spin-polarised): 67 s (1,152 k-points) and 2.0 min (2,304 k-points) on 16 vCPUs (AMD EPYC)."]}}